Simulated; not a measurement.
{"formula": "RbLiTeO4", "space_group": "I-4", "property": "orbital make-up of the electronic states", "method": {"name": "r²SCAN, with Löwdin's projections of the states", "program": "our DFT code", "known_error": "In our tests on 61 crystals, our DFT code and VASP agreed within 0.05 eV on a centre and 1 point on a share nine times in ten, but another choice of orbitals often changes a share by 10 to 60% of itself, and typically moves a centre by 0.1 eV, or by 0.3 for an early metal's d and 0.7 for a metal's p."}, "notes": ["Our DFT code projects the states on free atoms' orbitals, made orthogonal by Löwdin's method, and our own script averages over energy, so counts and shares are approximate.", "A shell's centre is the mean energy of the middle 80% of its filled states, over all its element's atoms, and its marks are the means around their 10% and 90% points. Its count includes its share of the bonds, so a formally empty shell has one too.", "What a shell has below the lowest energy that is counted, as in the 2s bands of N, O and F, is left out, so its count can be short.", "Energies are from the valence-band top, and states are counted down to −12 eV, or −17 for Rb 4p and Te 5s. A shell may have gaps between its marks, so its centre is a mean and needn't be a level. Weight in a distant band can pull a mark far out, and the centre too.", "The shares of the highest filled and the lowest empty state are means over any states that are degenerate with them. Those within 0.3 eV can differ, since a flatter band nearby can outweigh that state.", "These states are calculated without spin–orbit coupling, which would split Rb 4p and Te 5p.", "The remaining notes are on the crystal's structure and ground state.", "The gap in r²SCAN is typically 20 to 30% too narrow, by our tests."], "caution": "Some of these results are doubtful; see the notes after them.", "structure": {"cell": {"a": 5.806, "c": 7.679}, "sites": [["Rb", "2a", 0, 0, 0], ["Li", "2c", 0, 0.5, 0.25], ["Te", "2b", 0, 0, 0.5], ["O", "8g", 0.1187, 0.2271, 0.3636]], "relaxed_in": "r²SCAN", "starting_structure": "a calculated one from the Alexandria database"}, "values": {"filled_shells": {"Rb 4p": {"electrons_per_atom": 6.0, "centre_eV": -7.7, "lower_mark_eV": -7.9, "upper_mark_eV": -7.4}, "Te 5s": {"electrons_per_atom": 0.6, "centre_eV": -7.53, "lower_mark_eV": -7.9, "upper_mark_eV": -7.3}, "Te 5p": {"electrons_per_atom": 1.4, "centre_eV": -3.53, "lower_mark_eV": -3.8, "upper_mark_eV": -2.4}, "O 2p": {"electrons_per_atom": 5.1, "centre_eV": -1.17, "lower_mark_eV": -4.1, "upper_mark_eV": -0.1}}, "shares_within_0.3_eV_of_the_valence_band_top_percent": {"O 2p": 98, "the rest": 2}, "shares_within_0.3_eV_of_the_conduction_band_bottom_percent": {"O 2p": 34, "Te 5s": 18, "the rest": 48}, "shares_of_the_highest_filled_state_percent": {"O 2p": 97, "the rest": 3}, "shares_of_the_lowest_empty_state_percent": {"O 2p": 30, "Te 5s": 16, "the rest": 54}}, "ground_state": {"method": "r²SCAN", "program": "our DFT code", "energy_above_hull_meV_per_atom": 39, "magnetic_order": "none"}, "notes_on_the_results": {"notes": ["The highest energy at which Rb 4p holds most of the states is −7.61 eV, with no empty range between that and the next filled states.", "The rest of the states lies in shells that aren't named, such as most elements' outer s, or in no orbital, as between the atoms. At the conduction-band bottom it is so large that the named shells are a poor description. Most metals' empty p shells aren't projected on, so their neighbours' counts and shares take in part of that weight."]}, "run_times": {"this_property": ["Our DFT code, r²SCAN single point with density of states (7 atoms, 6×6×6 k-mesh, 14×14×14 k-mesh for the density of states): 20 s on 16 vCPUs (Intel Xeon)."]}}